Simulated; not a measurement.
{"formula": "MgFeO3", "space_group": "Pnma", "property": "electric field gradients and quadrupole couplings", "method": {"name": "r²SCAN+U (U = 2.5 eV on Fe)", "program": "dft", "known_error": "In our tests on 74 crystals, none a known magnet or with a U, 83 quadrupole couplings lay typically 10% from the measured ones, but small ones can be far off, and in four salts with nearly degenerate d orbitals Fe's Mössbauer splittings were mostly 1.6 to 3 times too large."}, "notes": ["The gradients are for atoms at rest. Vzz is the tensor's principal value of largest size. A coupling is the size of eQVzz/h, for the isotope's tabulated quadrupole moment Q (Stone, IAEA, INDC(NDS)-0833, 2021). A site's number counts its element's sites in the structure's order.", "The gradients are those of the magnetic state, whose order, uneven filling of the orbitals or slight distortion can give a site a gradient or an asymmetry that the structure's symmetry forbids. Where it makes a site's atoms differ, the largest is given. An NQR line leaves out the hyperfine field of that order, which would split it.", "The remaining notes are on the crystal's structure and ground state.", "r²SCAN+U can choose the wrong magnetic order, or give one to a crystal that really has none."], "caution": "Some of these results are doubtful; see the notes after them.", "values": {"sites": {"Mg": {"Vzz_1e21_V_per_m2": -1.41, "asymmetry": 0.86, "Vzz_axis": "at 75° to its shortest bond (to O)", "isotope": "25Mg", "quadrupole_coupling_size_MHz": 6.77, "highest_NQR_line_MHz": 1.83}, "Fe": {"Vzz_1e21_V_per_m2": 1.44, "asymmetry": 0.61}, "O1": {"Vzz_1e21_V_per_m2": 10.7, "asymmetry": 0.2, "isotope": "17O", "quadrupole_coupling_size_MHz": 6.61, "highest_NQR_line_MHz": 1.97}, "O2": {"Vzz_1e21_V_per_m2": 10.7, "asymmetry": 0.12, "isotope": "17O", "quadrupole_coupling_size_MHz": 6.61, "highest_NQR_line_MHz": 1.98}}}, "structure": {"cell": {"a": 5.208, "b": 7.312, "c": 4.979}, "sites": [["Mg", "4c", 0.0653, 0.25, 0.4817], ["Fe", "4a", 0, 0, 0], ["O", "4c", 0.4463, 0.25, 0.6266], ["O", "8d", 0.1938, 0.5661, 0.6901]], "relaxed_in": "r²SCAN+U (U = 2.5 eV on Fe)", "starting_structure": "a calculated one from the Open Quantum Materials Database"}, "ground_state": {"method": "r²SCAN+U", "program": "dft", "energy_above_hull_meV_per_atom": 129, "magnetic_order": "ferromagnetic"}, "notes_on_the_results": {"notes": ["At Fe, O1 and O2, a coarser mesh of k-points may change the gradient by up to a quarter, or by 0.04 × 10²¹ V/m² where it is small.", "Where the asymmetry is near 1, Vzz's sign and axis say little.", "The remaining notes are on the crystal's structure and ground state.", "Another structure of this formula, one from the Materials Project in space group P-1, lies 34 meV per atom below the crystal.", "The electrons with a U may settle in several states, and this is the lowest that a search found in this cell.", "The crystal comes out as a metal with its U, which suits insulators: a U favours moments, and an order of charges or orbitals that would open a gap can be missed."]}, "run_times": {"this_property": ["r²SCAN+U single point with electric field gradients, 2 runs (20 atoms, spin-polarised): 45 s (480 k-points) and 98 s (972 k-points) on 16 vCPUs (Intel Xeon)."]}}